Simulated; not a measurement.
{"formula": "C9H12F9OP", "space_group": "R3c", "property": "spin–orbit splittings at the band edges", "method": {"name": "r²SCAN with spin–orbit coupling", "program": "dft", "known_error": "In our tests on 11 semiconductors with no atom heavier than tellurium, r²SCAN's split-off energies were typically 5% under the measured ones (in Carrier and Wei, arXiv:cond-mat/0403409), while its gaps are usually too narrow, and its spin splittings have had only one test against measurement (Sakano et al., arXiv:1205.3005)."}, "notes": ["The bands, and so the gap, were made self-consistent with spin–orbit coupling, with no atom moved.", "The remaining notes are on the crystal's structure and ground state.", "In a crystal of molecules, the gap in r²SCAN+rVV10 was typically 35 to 45% narrower than by G₀W₀ in our tests."], "caution": "The crystal's structure or ground state is in some doubt; see the notes after the results.", "values": {"r²SCAN_gap_without_the_coupling_eV": 6.45, "r²SCAN_gap_with_the_coupling_eV": 6.45, "valence_top_at": "Γ", "conduction_bottom_at": "Γ", "valence_spin_splitting_meV": 0, "valence_spin_splitting_coefficient_α_eV_Å": "under 0.05", "conduction_spin_splitting_meV": 0, "conduction_spin_splitting_coefficient_α_eV_Å": "under 0.05"}, "structure": {"cell": {"a": 14.804, "c": 9.759}, "sites": [["C", "18b", 0.0058, 0.115, 0], ["C", "18b", 0.0244, 0.447, 0.6531], ["C", "18b", 0.0844, 0.2138, 0.9253], ["H", "18b", 0.024, 0.1162, 0.1087], ["H", "18b", 0.0624, 0.2257, 0.4305], ["H", "18b", 0.0642, 0.2113, 0.8172], ["H", "18b", 0.1777, 0.0721, 0.993], ["P", "6a", 0, 0, 0.4269], ["O", "6a", 0, 0, 0.2737], ["F", "18b", 0.0125, 0.4622, 0.7871], ["F", "18b", 0.0263, 0.3569, 0.6462], ["F", "18b", 0.1606, 0.3971, 0.9227]], "relaxed_in": "r²SCAN+rVV10", "starting_structure": "a measured one from the Crystallography Open Database"}, "ground_state": {"method": "r²SCAN+rVV10", "program": "dft", "energy_above_hull_meV_per_atom": 212, "magnetic_order": "none"}, "notes_on_the_results": {"notes": ["Without the coupling, neither edge is a threefold level that lies clear of the other bands, so no split-off energy is given.", "Spins at the valence edge: the band's two branches lie within 1 meV of each other. Near Γ they have no splitting that is linear in k, or one with a coefficient under 0.05 eV Å.", "Spins at the conduction edge: the band's two branches lie within 1 meV of each other. Near Γ they have no splitting that is linear in k, or one with a coefficient under 0.05 eV Å.", "The remaining notes are on the crystal's structure and ground state.", "The crystal's relaxation moved far from the starting structure.", "Its volume ends 10% smaller than in the measured structure from which it began. The calculation leaves out thermal and zero-point expansion."]}, "run_times": {"this_property": ["r²SCAN single point, 2 runs (64 atoms): 16 s (3×3×3 k-mesh) and 34 s (4×4×4 k-mesh) on 16 vCPUs (Intel Xeon).", "r²SCAN single point with band energies, 2 runs (64 atoms, 3×3×3 k-mesh): 18 s (bands at 22 k-points) and 52 s (bands at 37 k-points) on 16 vCPUs.", "r²SCAN+SOC single point with band energies (64 atoms, 3×3×3 k-mesh, with a search for the band edges over many further k-points): 2.1 min on 16 vCPUs (Intel Xeon).", "Together these used 65 vCPU-minutes."]}}